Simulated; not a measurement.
{"formula": "AgMn3Cr8S16", "space_group": "R3m", "property": "surface energy and work function", "of": {"face": "(1 0 -1 1)", "terminations": ["S (out of 3 S), with Cr at 0.67 Å, 3 S at 1.35 Å, S at 1.64 Å and Mn at 1.81 Å beneath it as cut", "2 S (out of 3 S), with S at 0.24 Å and Ag at 0.45 Å beneath it as cut"]}, "method": {"name": "r²SCAN on a slab", "program": "dft", "known_error": "In our r²SCAN tests on four faces of Fe and Ni, work functions were 0.25 to 1.0 eV too low, and Fe's mean surface energy matched measurement; other magnets' are untested."}, "notes": ["The slab was started in the crystal's magnetic order, and no other was tried at the face.", "The surface stress is rough: in our test on one face of a metal, it went from 0.8 to 1.9 N/m with the mesh and the thickness.", "The moments are sizes, for each element's outermost atoms, however deep those lie. Each is within a sphere whose radius is about 0.4 of its atom's shortest bond, so a change in that bond at the face changes the value by that alone.", "The cut shares one plane's atoms unevenly between the two sides, and a face that ends in a whole plane can have very different values.", "The cut breaks 9.4 Cr–S (2.38 to 2.44 Å), 2.4 Mn–S (2.38 to 2.39 Å) and 1.2 Ag–S (2.45 Å) bonds per nm², for the two new faces together.", "The slab's two sides differ, so its energy and stress are their means, and any pair of numbers is in the order of the terminations.", "The slab is bare and stoichiometric. A learned potential (PET-OMat) chose its cut and starting positions, from which r²SCAN relaxed it, with its middle held. A reconstruction may have been missed, and no other thickness was tried.", "The remaining notes are on the crystal's structure and ground state.", "Without a U, r²SCAN can turn an insulating sulfide or selenide with moments into a metal, as r²SCAN did GaV₄S₈ in our tests, though most such metals had no gap in HSE06 either.", "r²SCAN can give a metal moments that are too large, or that the real one lacks, and can choose the wrong order."], "caution": "Some of these results are doubtful; see the notes after them.", "values": {"mean_surface_energy_J_per_m2": 0.84, "work_function_eV": [5.85, 5.61], "mean_tensile_surface_stress_averaged_over_directions_N_per_m": 0.5, "outer_atoms_move_out_from_slab_middle_A": [{"S": -0.06}, {"S": 0.19}], "moment_within_spheres_of_topmost_atoms_μB": [{"Cr": 2.28, "Mn": 4.12}, {"Cr": {"least": 2.47, "greatest": 2.87}, "Mn": 4.18}], "their_moment_within_spheres_in_the_crystal_μB": [{"Cr": 2.89, "Mn": 4.11}, {"Cr": 2.84, "Mn": 4.1}]}, "structure": {"cell": {"a": 7.162, "c": 35.079}, "sites": [["Ag", "3a", 0, 0, 0.0001], ["Mn", "3a", 0, 0, 0.1252], ["Mn", "3a", 0, 0, 0.5006], ["Mn", "3a", 0, 0, 0.6257], ["Cr", "3a", 0, 0, 0.3141], ["Cr", "3a", 0, 0, 0.8126], ["Cr", "9b", 0.1651, 0.8349, 0.3961], ["Cr", "9b", 0.1661, 0.8339, 0.8961], ["S", "3a", 0, 0, 0.1931], ["S", "3a", 0, 0, 0.4332], ["S", "3a", 0, 0, 0.6935], ["S", "3a", 0, 0, 0.9302], ["S", "9b", 0.1522, 0.8478, 0.2695], ["S", "9b", 0.1524, 0.8476, 0.7695], ["S", "9b", 0.181, 0.819, 0.5227], ["S", "9b", 0.1853, 0.8147, 0.0241]], "relaxed_in": "r²SCAN", "starting_structure": "a guess, made by putting other elements into another crystal's structure, and relaxing or resizing it with learned potentials", "slab": {"atoms": 56, "thickness_A": 12.2, "surface_cell": {"a": 7.16, "b": 12.4, "gamma": 106.8}}}, "ground_state": {"method": "r²SCAN", "program": "dft", "energy_above_hull_meV_per_atom": 0, "magnetic_order": "ferromagnetic"}, "notes_on_the_results": {"notes": ["Relaxing moves Mn atoms by up to 1.4 Å, so the values are of a face that has rearranged, and may no longer end as it was cut.", "Another cut of this face gives 0.87 J/m², as the mean of its two sides.", "Another cut of this face gives 0.85 J/m², as the mean of its two sides.", "The remaining notes are on the crystal's structure and ground state.", "The Mn ions lie on a symmetry axis and, by a rough count from the net moment, may have their d level partly filled, and no run started from a Jahn–Teller distortion that alternates from ion to ion. So r²SCAN could have missed a gap that needs such a distortion, or an order of the orbitals or charges.", "The ground state's Fermi level lies about 0.2 eV below a gap of about 1.1 eV, with 1 hole between them for every 28 atoms."]}, "run_times": {"this_property": ["The learned potential PET-OMat, first guess at the structure, which DFT may not use (28 atoms): 8 s on 4 vCPUs (Intel Xeon).", "The learned potential PET-OMat, screening and relaxations of candidate slabs, 4 runs: from 75 s (at most 96 atoms, 1 face) to 5.5 min (at most 96 atoms, 9 faces) on 16 vCPUs (AMD EPYC), summing to 14 min.", "r²SCAN relaxation in a fixed cell, 7 runs (spin-polarised, cell with vacuum): from 78 s (28 atoms, 36 k-points, 5 steps) to 10 min (84 atoms, 18 k-points, 10 steps) on 16 vCPUs, summing to 34 min.", "r²SCAN single point, 11 runs (spin-polarised): from 24 s (28 atoms, 64 k-points, cell with vacuum) to 13 min (56 atoms, 40 k-points, cell with vacuum) on 16 vCPUs, summing to 56 min.", "r²SCAN single point (56 atoms, 240 k-points, spin-polarised): 3.9 min on 32 vCPUs (AMD EPYC).", "r²SCAN single point with band energies (56 atoms, 40 k-points, bands at 17 k-points, spin-polarised, cell with vacuum): 8.6 min on 16 vCPUs (Intel Xeon).", "Together these used 32 vCPU-hours.", "These runs were for 7 cuts of its faces together."]}}